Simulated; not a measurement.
{"formula": "HfPdCu4", "space_group": "F-43m", "property": "orbital make-up of the electronic states", "method": {"name": "r²SCAN, with Löwdin's projections of the states", "program": "our DFT code", "known_error": "In our tests on 61 crystals, our DFT code and VASP agreed within 0.05 eV on a centre and 1 point on a share nine times in ten, but another choice of orbitals often changes a share by 10 to 60% of itself, and typically moves a centre by 0.1 eV, or by 0.3 for an early metal's d and 0.7 for a metal's p."}, "notes": ["Our DFT code projects the states on free atoms' orbitals, made orthogonal by Löwdin's method, and our own script averages over energy, so counts and shares are approximate.", "A shell's centre is the mean energy of the middle 80% of its filled states, over all its element's atoms, and its marks are the means around their 10% and 90% points. Its count includes its share of the bonds, so a formally empty shell has one too.", "Energies are from the Fermi level, and states are counted down to −12 eV, or −17 for Hf 5d. A shell may have gaps between its marks, so its centre is a mean and needn't be a level. Weight in a distant band can pull a mark far out, and the centre too.", "Densities of states are of both spins, and are converged to about 5%, except beside narrow peaks and in dips. Those at the Fermi level are averaged over about 0.1 eV, so beside a steep edge they take in its tail.", "These states are calculated without spin–orbit coupling, which would split Hf 5d."], "caution": "Some of these results are doubtful; see the notes after them.", "structure": {"cell": {"a": 6.833}, "sites": [["Hf", "4a", 0, 0, 0], ["Pd", "4c", 0.25, 0.25, 0.25], ["Cu", "16e", 0.6245, 0.6245, 0.6245]], "relaxed_in": "r²SCAN", "starting_structure": "a calculated one from the Open Quantum Materials Database"}, "values": {"filled_shells": {"Hf 5d": {"electrons_per_atom": 3.2, "centre_eV": -2.71, "lower_mark_eV": -5.5, "upper_mark_eV": -0.3}, "Pd 4d": {"electrons_per_atom": 9.3, "centre_eV": -3.13, "lower_mark_eV": -5.0, "upper_mark_eV": -1.7}, "Cu 3d": {"electrons_per_atom": 9.7, "centre_eV": -3.25, "lower_mark_eV": -4.7, "upper_mark_eV": -1.9}}, "states_at_the_fermi_level_per_eV_per_atom": 0.37, "mean_states_per_eV_per_atom_in_ranges_from_the_fermi_level": {"−1.5 to 0 eV": 0.43, "−0.3 to 0 eV": 0.57, "0 to 0.3 eV": 0.3, "0 to 1.5 eV": 0.22}, "shares_at_the_fermi_level_percent": {"Hf 5d": 30, "Cu 3d": 25, "Pd 4d": 4, "the rest": 41}, "states_at_the_fermi_level_per_eV_per_atom_of_its_element": {"Hf 5d": 0.66, "Pd 4d": 0.089, "Cu 3d": 0.14}}, "ground_state": {"method": "r²SCAN", "program": "our DFT code", "energy_above_hull_meV_per_atom": 0, "magnetic_order": "none"}, "notes_on_the_results": {"notes": ["Within 1.5 eV of the Fermi level the density of states, per eV and atom and averaged over about 0.1 eV, is highest (0.63) at −0.25 eV. It stays above half of that from −0.72 to +0.03 eV. Within 1.5 eV of the Fermi level it is lowest (0.006) at +1.30 eV.", "The rest of the states lies in shells that aren't named, such as most elements' outer s, or in no orbital, as between the atoms. At the Fermi level it is so large that the named shells are a poor description. Most metals' empty p shells aren't projected on, so their neighbours' counts and shares take in part of that weight."]}, "run_times": {"this_property": ["Our DFT code, r²SCAN single point with density of states (6 atoms, 9×9×9 k-mesh, 17×17×17 k-mesh for the density of states): 33 s on 4 vCPUs (AMD EPYC)."]}}